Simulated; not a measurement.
{"formula": "Cu2NiSiO5", "space_group": "C2/m", "property": "surface energy and band edges", "of": {"face": "(1 1 -1)", "terminations": ["Cu, with O at 0.35 Å beneath it as cut", "Cu, with Cu at 0.41 Å and O at 0.74 Å beneath it as cut"]}, "method": {"name": "r²SCAN+U (U = 2.4 eV on Ni) on a slab, with HSE06 for the band edges that are marked so", "program": "dft", "known_error": "Magnets with a gap are untested, and on ten faces of other crystals ionisation energies were on average 0.8 eV too low in r²SCAN and 0.4 eV off in HSE06, and up to 1.7 and 1.1 too low. No slab in those tests had a U."}, "notes": ["The slab was started in the crystal's magnetic order, and no other was tried at the face.", "The band edges are the crystal's own, and leave out the face's states in the gap, which either side may hold.", "The moments are sizes, for each element's outermost atoms, however deep those lie. Each is within a sphere whose radius is about 0.4 of its atom's shortest bond, so a change in that bond at the face changes the value by that alone.", "The cut breaks 14.1 Cu–O (1.88 to 2.14 Å) and 4.7 Ni–O (2.04 to 2.05 Å) bonds per nm², for the two new faces together.", "The slab's two sides differ, so its energy and stress are their means, and any pair of numbers is in the order of the terminations.", "With a U, the d or f electrons at a face may have several states, and no other was sought.", "The slab is bare and stoichiometric. A learned potential (PET-OMat) chose its cut and starting positions, from which r²SCAN+U relaxed it, with its middle held. A reconstruction may have been missed.", "The remaining notes are on the crystal's structure and ground state.", "r²SCAN binds monovalent Cu in oxides too weakly against divalent Cu and the metal, by about 0.1 eV for each Cu atom in our test against measurement. So it makes Cu₂O unstable against CuO and Cu, though the real one is stable.", "r²SCAN+U can choose the wrong magnetic order, or give one to a crystal that really has none."], "caution": "Some of these results are doubtful; see the notes after them.", "structure": {"cell": {"a": 9.343, "b": 6.249, "c": 7.91, "beta": 118.78}, "sites": [["Cu", "4e", 0.25, 0.25, 0], ["Cu", "4i", 0.1122, 0, 0.1997], ["Ni", "4h", 0, 0.2624, 0.5], ["Si", "4i", 0.2719, 0, 0.648], ["O", "4i", 0.1048, 0, 0.4335], ["O", "4i", 0.1288, 0, 0.9702], ["O", "4i", 0.4353, 0, 0.6276], ["O", "8j", 0.2433, 0.2174, 0.7447]], "relaxed_in": "r²SCAN+U (U = 2.4 eV on Ni)", "starting_structure": "a calculated one from the Open Quantum Materials Database", "slab": {"atoms": 180, "thickness_A": 23.7, "surface_cell": {"a": 8.87, "b": 10.08, "gamma": 72.4}}}, "values": {"mean_surface_energy_J_per_m2": 1.21, "ionisation_energy_eV": [6.57, 5.55], "electron_affinity_eV": [5.42, 4.41], "ionisation_energy_hse06_eV": [7.48, 6.86], "electron_affinity_hse06_eV": [3.93, 3.31], "empty_surface_states_below_conduction_bottom_eV": 0.38, "mean_tensile_surface_stress_averaged_over_directions_N_per_m": 0.0, "outer_atoms_move_out_from_slab_middle_A": [{"Cu": -0.57}, {"Cu": -0.47}], "moment_within_spheres_of_topmost_atoms_μB": [{"Cu": 0.53, "Ni": 1.66}, {"Cu": 0.09, "Ni": 1.63}], "their_moment_within_spheres_in_the_crystal_μB": [{"Cu": 0.65, "Ni": 1.71}, {"Cu": 0.62, "Ni": 1.7}]}, "ground_state": {"method": "r²SCAN+U", "program": "dft", "energy_above_hull_meV_per_atom": 42, "magnetic_order": "antiferromagnetic"}, "notes_on_the_results": {"notes": ["Those differ slightly, which adds to the error of any difference between the runs, and can by itself fail a check.", "Another cut of this face, which the learned potential puts about as low or lower, wasn't calculated to the end or failed a check.", "The remaining notes are on the crystal's structure and ground state.", "In its magnetic order, a distortion shifts atoms by up to 0.02 Å, which is averaged out in the structure that is given.", "The crystal has moments on Cu, which has no U, and in our tests on such compounds the gap in r²SCAN+U was typically a third of HSE06's."]}, "run_times": {"this_property": ["The learned potential PET-OMat, first guess at the structure, which DFT may not use (36 atoms): 17 s on 4 vCPUs (AMD EPYC).", "The learned potential PET-OMat, screening and relaxations of candidate slabs, 6 runs: from 10 s (at most 96 atoms) to 16 min (at most 200 atoms, 10 faces) on 16 vCPUs (AMD EPYC), summing to 29 min.", "r²SCAN+U single point, 22 runs (spin-polarised): from 32 s (36 atoms, 48 k-points) to 14 min (180 atoms, 12 k-points, cell with vacuum) on 16 vCPUs (AMD EPYC), summing to 1.7 h.", "r²SCAN+U relaxation in a fixed cell, 8 runs (spin-polarised, cell with vacuum): from 1.7 min (72 atoms, 6 k-points, 5 steps) to 17 min (180 atoms, 9 k-points, 6 steps) on 16 vCPUs, summing to 67 min.", "r²SCAN+U single point with band energies, 5 runs (spin-polarised): from 25 s (36 atoms, 24 k-points, bands at 1 k-point) to 22 min (180 atoms, 12 k-points, bands at 17 k-points, cell with vacuum) on 16 vCPUs (AMD EPYC), summing to 75 min.", "HSE06 single point with band energies (36 atoms, 24 k-points, bands at 4 k-points, spin-polarised): 2.4 min on 32 vCPUs (AMD EPYC).", "HSE06 single point, 4 runs (spin-polarised, cell with vacuum): from 7.1 min (72 atoms, 6 k-points) to 23 min (108 atoms, 6 k-points) on 16 vCPUs (AMD EPYC), summing to 56 min.", "r²SCAN+U single point, with its SCF unconverged (180 atoms, 6 k-points, spin-polarised, cell with vacuum): 2.3 h on 32 vCPUs (AMD EPYC).", "r²SCAN+U single point (180 atoms, 6 k-points, spin-polarised, cell with vacuum): 11 h on 32 vCPUs (AMD EPYC).", "Together these used 521 vCPU-hours.", "These runs were for 5 cuts of its faces together."]}}